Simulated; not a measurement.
{"material": "amorphous Ge₄₀S₃₄Se₂₆", "nominal_atomic_percent": {"Ge": 40.0, "S": 34.0, "Se": 26.0}, "how_its_cells_were_made": "A learned potential (a NEP) cooled 6 melts of about 100 atoms (starting temperature 1200 K) at 0.7 K/ps, under 0.3 GPa, and another, PET-MAD, annealed them. VASP, in r²SCAN+rVV10 without spin, then relaxed each glass's atoms and volume at 0 K. The melts were cooled under a load, which was chosen to bring six trial glasses near their measured densities. So fast a quench leaves more disorder than a real glass has, and the composition may really crystallise or unmix.", "cells": 6, "density": {"method": "The volume that VASP's r²SCAN+rVV10 gave after the learned potential's quench.", "known_error": "It was about 4% under the measured density in 32 chalcogenide glasses and films.", "g_per_cm3": 3.73}, "thermal_conductivity": {"method": "Calculated by the harmonic theory of Allen and Feldman, in r²SCAN+rVV10 without spin, by our plane-wave PAW DFT code. That relaxed each cell's atoms again at its volume, to 0.003 eV/Å, and found its force constants by perturbation theory, at 300 eV and Γ. They were interpolated to 4×4×4 wavevectors, with the long-ranged forces of the Born charges. Those forces are left out in cell 1, where the filled and empty levels at that k-point, which may be a defect's, lie within 0.5 eV, and the levels there are smeared by 0.05 eV. A mode's diffusivity sums its couplings to the others by the heat flux, and we gave that sum's delta function a Gaussian's standard deviation of 0.49 to 0.52 meV, which is four spacings of the lower half of the modes. The modes have Bose–Einstein statistics, and the structure is frozen at every temperature. Anharmonicity, the long free paths of sound waves, any electrons' heat and a film's interfaces are left out.", "known_error": "It usually reads low, and it failed its check on changes. For about 35 chalcogenide glasses and films at room temperature, it gave a median of about 0.75 of the measured value, and 0.6 to 1.15 for eight in ten. Most bulk selenides read about 0.7, as did Ge₂Sb₂Te₅, the best-measured film, while one laboratory's films and two Te-rich glasses mostly read high. It followed the changes among bulk Ge–Ga–Se glasses, but among like tellurides it did worse than assuming none. Other temperatures are unchecked, and many such glasses soften or crystallise below 600 K.", "numerical_tests": "In tests on about ten chalcogenide cells, another k-point moved the value at 300 K by up to 4%, and the recommended 500 eV by about 1% at most. Leaving out the Born charges' forces lowered it by 2 to 6%. VASP's force constants, with our own sum, gave 7% more in one cell. Twice the atoms moved GeSe₂'s by −1 ± 3%.", "at_300_k_w_per_m_k": 0.193, "its_standard_error_over_the_cells": 0.005, "by_cell_at_300_k_w_per_m_k": {"1": 0.193, "2": 0.209, "3": 0.192, "4": 0.179, "5": 0.202, "6": 0.183}, "thermal_diffusivity_at_300_k_mm2_per_s": 0.137, "by_temperature_w_per_m_k": {"100 K": 0.164, "150 K": 0.18, "200 K": 0.187, "250 K": 0.191, "300 K": 0.193, "400 K": 0.196, "500 K": 0.197, "600 K": 0.197}}, "minimum_thermal_conductivity": {"method": "Cahill and Pohl's formula, for comparison, with the speeds of sound from Voigt's averages of VASP's r²SCAN+rVV10 elastic constants. For those a learned potential proposed how the ions follow a strain.", "known_error": "It reads high. For about 35 chalcogenides, the value at 300 K was a median 1.3 times the measured one, and 1.1 to 2.1 for eight in ten. Such cells' Young's moduli average about 14% under the measured ones, so the speeds are probably a little low.", "longitudinal_and_transverse_speeds_km_per_s": [2.76, 1.57], "at_300_k_w_per_m_k": 0.36, "at_high_temperature_w_per_m_k": 0.37}, "thermodynamics": {"method": "Our harmonic sums over the same r²SCAN+rVV10 modes of our DFT code, at constant volume.", "known_error": "They weren't checked against measurements. They leave out anharmonicity, expansion, the glass transition and the configurational entropy.", "heat_capacity_j_per_g_k": {"100 K": 0.247, "150 K": 0.31, "200 K": 0.345, "250 K": 0.366, "300 K": 0.379, "400 K": 0.393, "500 K": 0.399, "600 K": 0.403}, "vibrational_entropy_at_300_k_j_per_k_and_mole_of_atoms": 35.3, "zero_point_energy_mev_per_atom": 34.3}, "vibrations": {"method": "Our sums over the same harmonic r²SCAN+rVV10 modes and Allen–Feldman diffusivities of our DFT code, with the cells pooled. A participation ratio is 1 where all atoms share a mode's energy equally.", "known_error": "They weren't checked against measurements. In four cells of various glasses, VASP's wavenumbers agreed within about 5 cm⁻¹ (root mean square). So small a cell describes the lowest band poorly, and overstates a localised mode's participation ratio.", "columns": ["per cent of the modes", "their mean diffusivity in mm²/s", "per cent of the conductivity at 300 K", "their mean participation ratio at Γ", "per cent of the infrared intensity at Γ, by the Born charges of cells 2, 3, 4, 5 and 6"], "by_wavenumber_per_cm": {"0 to 50": [10.0, 0.402, 32.1, 0.4, 1.6], "50 to 100": [21.0, 0.218, 36.1, 0.43, 4.3], "100 to 150": [18.1, 0.124, 17.3, 0.38, 7.5], "150 to 200": [10.9, 0.065, 5.3, 0.23, 10.2], "200 to 250": [8.9, 0.033, 2.2, 0.13, 11.7], "250 to 300": [10.6, 0.039, 2.8, 0.13, 18.8], "300 to 350": [7.3, 0.033, 1.6, 0.09, 17.3], "350 to 400": [9.1, 0.036, 2.0, 0.09, 20.9], "400 to 450": [4.2, 0.022, 0.5, 0.07, 7.8]}}, "dielectric_response": {"method": "Perturbation theory in r²SCAN+rVV10 by our DFT code, on one shifted k-point, with the ions' part from the harmonic modes at Γ. One soft mode can dominate that part in a cell, so these are medians over cells 2, 3, 4, 5 and 6.", "known_error": "These weren't checked against measurements, and defect levels in a quenched cell's gap can inflate them. In 99 chalcogenide cells the electronic constant was a median 6% above that of a method in VASP, and the static one 9%. In cells 2 and 5, the program warned that the k-points may be too few for this response.", "electronic_dielectric_constant": 6.73, "static_dielectric_constant": 12.0, "mean_born_charges_e": {"Ge": 2.32, "S": -1.67, "Se": -1.38}}, "run_times": ["r²SCAN+rVV10 relaxation, perturbation theory and Allen–Feldman sums in our DFT code (100 atoms): 679 s on 16 vCPUs (AMD EPYC).", "r²SCAN+rVV10 relaxation, perturbation theory with a field and Allen–Feldman sums in our DFT code, 5 runs (100 atoms): 701 to 948 s each on 16 vCPUs (AMD EPYC)."]}